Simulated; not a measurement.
{"title": "Electromigration: the electrons' wind on dissolved Pd as it jumps into a vacancy of Ag", "method": "Plane-wave PAW DFT, at 570 eV with a Fermi–Dirac smearing of 0.1 eV and no spin–orbit coupling, in a cell of 64 sites at the cold lattice. r²SCAN relaxed this named jump's ends, from shaken starts, and its path, by a nudged elastic band of five images, and searched its start and top for lower electronic states. Other routes through the crystal weren't searched here. On a spline through that band, and with no further relaxation, 11 images (half of them by symmetry) gave self-consistent Hamiltonians on 5×5×5 k-points, which the program projected on s, p and d orbitals on 2×2×2. The highest energy is that of a parabola through the top three. The wind is from our own script, and not from that program. It sets each Hamiltonian into the infinite crystal, solves for the scattered waves at the Fermi level (broadened by 0.06 eV) to all orders, fills them as a current would with one relaxation time for all, and sums their work on the atom and its yielding neighbours. Between images it interpolates the Hamiltonians by a cubic, and takes more points of that wherever the force peaks. PBEsol, RPBE and LAK take the same path, scaled to each one's own volume of the crystal, and start from the same spin state. This is a jump in the bulk, whereas atoms in a thin line mostly move along its boundaries and faces. LAK's energies aren't given.", "our tests": "From cells of 64 sites to ones of 108 or 125, r²SCAN's K changed by 1 to 11% for the own atoms of Al, Cu and Mo, by 9 µΩ·cm (over half of a value near zero) for Rh's, and by 40% for Ni in NiAl. From about 100 sites to twice as many, it changed by 7% for that jump and by 4% for one of Al in CuAl2. Twice as many images changed it by 2% or less for Mn in Cu and Nb in Al3Nb, by 3 and 12 µΩ·cm (17% and nearly all, of values near zero) for Ir in IrAl and Rh in RhSi, and by 6 to 48% for Co in Cu, Rh, Ir, W and Co2Si, whose electronic state seems to switch on the way. A band of 11 images changed it by at most 5% in five crooked jumps, and twice the broadening raised Mo's by 11%. On unrelaxed jumps in PBEsol, a rough second route through the program's own linear response gave the force at the top within about 15% in Cu and Al and 35% in Mo. The single relaxation time is untested, and matters most where electrons and holes nearly cancel.", "lab check": "This method missed its lab check. Against 14 firmly measured effective charges times resistivities, nearly all in noble or simple metals, the main method had the wrong sign in 1 (sodium, whose cold cell distorted), and erred by a factor of 1.7 on average, with a wrong sign counted as tenfold. Against 14 less certain ones it had the wrong sign in 4, and the factor was 3.3. In transition metals its sign was wrong in 3 of 4. Most measurements include the direct force, and laboratories differ severalfold. We found none for Ru, Mo, Rh, Ir, W or a compound.", "host": {"formula": "Ag", "structure": "fcc", "space group": "Fm-3m (225)", "a, b and c in r²SCAN, Å": [4.105, 4.105, 4.105]}, "jump": {"sites": "from the Ag site to another", "length, Å": 2.9, "in units of a, b and c": [0.0, 0.5, 0.5]}, "result": {"about": "K is the current's work over the whole jump, divided by the jump's length, the charge e and the current density. It's negative where the atom is pushed along the electrons' flow, towards the anode, and K over the metal's resistivity is the wind's part of this jump's effective charge Z*. The field's direct force isn't in it. An element's measured Z* combines all the jumps that carry it through the crystal, and a solute's also has the flow of vacancies around it.", "the wind's coefficient K, in µΩ·cm, for a current along the jump": {"r²SCAN": -100, "PBEsol": -109, "RPBE": -106, "LAK": -83}, "K with the Fermi level 0.05 eV lower and higher, in r²SCAN": [-101, -98], "direction": "As calculated, with the current along the jump, the wind pushes it along the electrons' flow in each method, and their range is 26% of their mean.", "the size of its mean force at 10 MA/cm², in r²SCAN, eV/µm": 0.1, "the highest energy over the start, with no current, eV": {"r²SCAN": 0.88, "PBEsol": 1.01, "RPBE": 0.79}, "rates": {"about": "The common logarithm of (kT/h) exp(−E/kT), per second, for this jump once the vacancy is there, with the highest energy as E. The prefactor is assumed, so it may be a power of ten or two off. In our tests, larger cells changed such barriers by up to 7%, or by up to about 2.5 powers of ten at 105 °C.", "105 °C": {"r²SCAN": 1.2, "PBEsol": -0.6, "RPBE": 2.4}, "400 °C": {"r²SCAN": 6.6, "PBEsol": 5.6, "RPBE": 7.2}}}, "along the path, in r²SCAN": {"the atom's progress along the jump at each image, Å": [-0.02, 0.19, 0.46, 0.78, 1.12, 1.45, 1.78, 2.12, 2.44, 2.71, 2.92], "energy at each image, eV": [0.0, 0.07, 0.27, 0.56, 0.8, 0.88, 0.8, 0.56, 0.27, 0.07, 0.0], "K in each stretch between images, µΩ·cm": [-27, -54, -90, -129, -155, -156, -129, -90, -54, -27], "its nearest atoms in r²SCAN, Å": {"at the start": ["3 Ag at 2.85", "1 Ag at 2.86", "4 Ag at 2.87", "3 Ag at 2.88"], "at the top": ["4 Ag at 2.67", "4 Ag at 3.07"]}, "the whole defect's resistivity, µΩ·cm per at.%": {"by our script, with Ziman's formula, along the jump": {"at the start": 1.99, "at the middle image": 3.89}, "at the start, as a mean over directions": {"by that formula": 2.13, "by the program's own solver, in r²SCAN": 2.08}}}, "series": ["The electrons' wind on dissolved Pd in conductors for wiring", "The electrons' wind on atoms that jump 2.90 Å into a vacancy of Ag"], "structures, in r²SCAN": {"crystal": {"primitive vectors, Å": [[0.0, 2.0523, 2.0523], [2.0523, 0.0, 2.0523], [2.0523, 2.0523, 0.0]], "atoms, Å": ["Ag 0 0 0"], "supercell, in primitive vectors": [[4, 0, 0], [0, 4, 0], [0, 0, 4]]}, "the jump's two sites, Å": [[0.0, 0.0, 0.0], [0.0, 2.0523, 2.0523]], "the atom and its nearest at the start, from its first site": ["Pd -0.003 -0.014 -0.016", "Ag -1.986 2.036 0.034", "Ag 1.982 2.035 0.037", "Ag -1.986 0.034 2.036", "Ag 1.982 0.035 2.036", "Ag 0 -2.043 -2.043", "Ag -2.04 0 -2.041", "Ag 2.039 -2.037 0.002", "Ag -2.04 -2.042 0.001", "Ag 2.039 0.004 -2.04", "Ag -0.001 2.038 -2.034", "Ag -0.001 -2.034 2.038", "Ag -4.091 0.004 0.004", "Ag 4.09 0.008 0.009", "Ag 0 0.001 -4.11", "Ag -0.001 -4.109 0.001", "Ag 0.002 4.093 0.024", "Ag -0.001 0.023 4.093"], "the atom and its nearest at the top, from its first site": ["Pd 0 1.026 1.026", "Ag 2.227 2.073 -0.018", "Ag -2.228 -0.021 2.07", "Ag -2.223 2.077 -0.023", "Ag 2.223 -0.024 2.076", "Ag -0.003 -1.899 1.966", "Ag 0.003 3.952 0.087", "Ag -0.004 0.086 3.953", "Ag 0.004 1.966 -1.901", "Ag -2.042 2.045 4.047", "Ag 2.041 0.007 -1.994", "Ag -2.039 4.05 2.046", "Ag 2.039 -1.998 0.007", "Ag -2.04 0.006 -1.998", "Ag 2.04 2.046 4.051", "Ag -2.042 -1.997 0.003", "Ag 2.042 4.05 2.049", "Ag 0 4.057 4.058", "Ag 0 -2.006 -2.006"]}, "run_times": ["r²SCAN relaxation of the perfect crystal (1 atoms): 7 s on 8 vCPUs (AMD EPYC).", "r²SCAN relaxations and nudged elastic band in the DFT code (63 atoms): 5,341 s on 16 vCPUs (Intel Xeon).", "r²SCAN single points along a jump, with their models in local orbitals, in the DFT code (63 atoms): 2,410 s on 16 vCPUs (Intel Xeon Platinum 8488C).", "PBEsol stresses of the perfect crystal, for its volume, in the DFT code (1 atoms): 8 s on 8 vCPUs (AMD EPYC).", "PBEsol single points along a jump, with their models in local orbitals, in the DFT code (63 atoms): 1,255 s on 16 vCPUs (AMD EPYC 9755).", "RPBE stresses of the perfect crystal, for its volume, in the DFT code (1 atoms): 8 s on 8 vCPUs (AMD EPYC).", "RPBE single points along a jump, with their models in local orbitals, in the DFT code (63 atoms): 1,590 s on 16 vCPUs (AMD EPYC 9755).", "LAK stresses of the perfect crystal, for its volume, in the DFT code (1 atoms): 7 s on 8 vCPUs (AMD EPYC).", "LAK single points along a jump, with their models in local orbitals, in the DFT code (63 atoms): 1,661 s on 16 vCPUs (AMD EPYC 9755).", "r²SCAN residual resistivity in the DFT code (63 atoms): 303 s on 16 vCPUs (AMD EPYC 9755)."]}